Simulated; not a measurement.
{"title": "Selective deposition: binding and first reactions of AlCl₃ [aluminium trichloride] on methylated amorphous SiO₂ (a model of SiOCH), with 2.8 Si–CH₃ and 1.4 OH per nm²", "notation": "A star marks what is bound to the surface.", "series": [{"series": "Selective deposition: AlCl₃ [aluminium trichloride] on each surface", "what_changes": "the surface"}, {"series": "Selective deposition: each precursor on methylated amorphous SiO₂ (a model of SiOCH), with 2.8 Si–CH₃ and 1.4 OH per nm²", "what_changes": "the precursor"}], "method": {"slab": "The slab was cut from a glass that the learned potential PET-MAD-S 1.6 quenched from the melt, and that r²SCAN+rVV10 relaxed to zero stress. Its lower part is held, and the cut bonds there are capped with H or OH. That potential chose which silanols to condense, and CH₃ then took the place of four of the six OH that were left. One OH lies in the open, and the other is sheltered, on a Si that also bears a CH₃. r²SCAN+rVV10 relaxed that, and found none of a learned potential's annealed forms lower. For this record DFT relaxed all but the 34 held atoms of the slab's 109 (Si₂₉C₄H₂₀O₅₆), in a periodic cell of 12.05 by 12.04 Å at 91° (1.45 nm²) that is 30 Å high.", "dft": "Plane-wave PAW DFT, with a cutoff of 540 eV (around which the plane waves fade out), the Γ point alone, Gaussian smearing of 0.01 eV and a dipole correction. Each gas is one molecule in a box, at the same cutoff. Structures were converged on r²SCAN+rVV10's own forces, to 0.03 eV/Å unless a doubt says otherwise, by our optimiser, in which a learned potential only chooses the next point. Each energy is then a single point with a search for lower electronic states, magnetic ones included. The values in HSE06-D3(BJ), optB88-vdW, rev-vdW-DF2 and ωB97M-V are such single points on r²SCAN+rVV10's structures, and not those methods' own minima or saddles.", "search_for_poses": "Poses of the whole molecule were proposed by the learned potential PET-MAD-S 1.6.0 and another learned potential, from 208 starts and by brief heating. DFT relaxed 6 of the lowest. The bound state is the lowest that stayed whole, of those and of the reactions' own starts, and a lower one may exist.", "search_for_reactions": "The sorts of reaction were chosen by rule, from the molecule's groups and the face's sites. Each was searched with the potential PET-MAD (PET-MAD-S 1.6, learned from r²SCAN without spin), with D3(BJ) added, from many docked starts at a few sites of each kind and from the lowest poses, by climbing from half-made bonds and by driving them. A second search with a learned potential proposed further paths. DFT followed the likeliest paths of the likeliest sorts, going by their tops and by how firmly their products are held. A product is its own path's, and a lower one may lie at another site. A saddle has a negative curvature in DFT, and was followed down on both sides. No barrier was searched for between the gas, the bound state and a path's own start. A lower path, or another reaction altogether, may exist.", "warnings": "The optimiser's points go through the program's interface for dynamics, which can warn of a trajectory's energy whenever the search jumps to an unrelated structure. A real change of electronic state at a given structure shows against its single point, and is then listed as a doubt.", "states": "All of these are r²SCAN+rVV10's, unless a key names another method. An atom's number is its place in the cell, and a bonded neighbour is any atom within about 1.3 times the sum of the covalent radii, which at a saddle can be a mere contact. Energies count from the surface before the step, with any arriving gas far away. An imaginary wavenumber is from DFT's curvature along a direction that the optimiser's model gave, so its size is a lower limit. A slab's gap and edges are those of the whole thin slab at its k-points, surface states and underside included, so they aren't the material's own. Where a molecule has no bound empty level, its LUMO is a state of its box. The dipole is the whole cell's, and is positive where its positive end is on top. Lists of vibrations hold the other atoms still, and so can give a smaller imaginary one. Positions are those of the molecule and the atoms that hold it, with the vacuum along +z."}, "known_errors": ["This method's transition states missed our check against measurements: r²SCAN+rVV10 put 18 of 19, mostly of small molecules on silicon and metals, lower against the gas than experiments do, and was off by 0.38 eV on average (76% of their mean size, or 3.7 decades in a rate at 250 °C), and rev-vdW-DF2 by 0.30 eV (59%). A second check judged r²SCAN+rVV10's mean errors by pass marks that we fixed beforehand. Its measurements are mostly of small molecules, and its desorptions mostly of weakly bound ones, near 200 K. The 55 free-energy barriers to desorption from metals were 22% off, mostly too high, which passes, but is no better than guessing one value for all (rev-vdW-DF2 was 30% off, mostly too low, and misses). Without Au and Ag r²SCAN+rVV10's error is 32%, which would miss. The 31 on bare oxides and graphite were 18% off, which passes (rev-vdW-DF2 was 29% off, and misses). The 20 prefactors of desorption were 1.5 decades off, mostly too high, which only just passes, but is no better than guessing one value for all. The 16 free-energy barriers to a first reaction on metals were 26% off, mostly too low, which misses (rev-vdW-DF2 was 26% off, mostly too low, and misses). The 14 free-energy barriers to a layer's decomposition on metals were 51% off, mostly too high, which misses, and is no better than guessing one value for all (rev-vdW-DF2 was 50% off, and misses). The worst was four times too high, in a perfect layer that left its fragments no free site, and 3 more layers gave no value. The 10 chances that a precursor reacts at a collision were 4.2 decades off, too high in 8, which misses, and is no better than guessing one value for all (rev-vdW-DF2 was 4.0 decades off, too high in 8, and misses). About half of those references are our estimates from the dose that saturates a face, whereas the calculation is for its best site. The 12 chances that H₂ or CH₄ reacts at a collision with a metal were 1.6 decades off, too high in 12, which passes (rev-vdW-DF2 was 1.0 decades off, too high in 10, and passes). The 43 full layers' densities were 27% off, which misses. On metals the outcome was right for 42 of 43 molecules that react on heating, and 18 of 27 that leave whole, which misses. Another 5 of its slowest cases hadn't ended. No rate was checked for a precursor of Mo, Ru or Hf, on a native oxide, or for any precursor on a layer.", "In r²SCAN+rVV10, 39 bound states moved by 0.02 eV on average (1% of the binding), and by 0.2 eV at most. The tops of 34 fastest reactions moved by 0.11 eV (11% of the barrier): four were lower by 0.1 to 0.5 eV, and three were higher, the worst by 0.8 and 1.2 eV. Once a slower reaction's top fell by 0.5 eV, which made it the fastest. Both searches share their potentials and their rules for sites, so they can miss the same path.", "Outside the rates, energies are electronic ones, extrapolated to no smearing, with no zero-point, thermal or entropy terms and no spin–orbit coupling. They hold for this slab and coverage, and the slab's size wasn't varied for this case.", "The face is one ideal slab, without steps, defects or impurities other than any that its description names, and it carries one such molecule in each cell.", "These are calculated steps on ideal slabs, and no forecast of whether or where a film grows, even where the methods agree. A rule that we built on such steps called 22 of 50 published cases of selective deposition rightly (44%), where always saying “no selectivity” gets 25.", "The SiOCH slab may not be in its lowest form. "], "doubts": ["This is one patch of 1.5 nm² of one glass, whose sites differ from each other and from other patches'. It has strained small rings, and hollows about 5 Å deep. Its methyls are all on top, where a real low-k film also has them inside, and often pores."], "binding": {"value": {"quantity": "adsorption energy, which is negative where it binds. With its sign turned it's the barrier to desorption, if none lies in the way of adsorption", "eV": {"r²SCAN+rVV10": -1.45, "HSE06-D3(BJ)": -1.52, "optB88-vdW": -1.42, "rev-vdW-DF2": -1.24, "ωB97M-V": -1.46}, "agreement": "The slab's 5 methods with dispersion agree on the sign, and span 0.28 eV, or 19% of r²SCAN+rVV10's value."}, "relaxed_poses_above_the_lowest_in_r²SCAN+rVV10_eV": "0.00, 0.01, 0.02, 0.05, 0.06, 0.06. These are the relaxations' own energies, before any search for a lower magnetic state.", "held_by": "1 bond between its Al and the face's O", "shortest_distances_Å": {"its Al to the face's O": 1.89}, "states": {"the surface alone": {"bonded_neighbours_Å": {"O106": "H107 0.96, Si71 1.62", "H107": "O106 0.96"}, "bader_charges_e": {"O106": -1.43, "H107": 0.61}, "gap_eV": {"r²SCAN+rVV10": 6.29, "HSE06-D3(BJ)": 7.33}, "band_edges_from_the_vacuum_eV": {"r²SCAN+rVV10": {"highest_filled": -7.73, "lowest_empty": -1.43}, "HSE06-D3(BJ)": {"highest_filled": -8.57, "lowest_empty": -1.24}}, "dipole_e_Å": -0.13}, "the free molecule": {"bonded_neighbours_Å": {"Al110": "Cl112 2.07, Cl113 2.07, Cl111 2.07", "Cl111": "Al110 2.07"}, "bader_charges_e": {"Al110": 2.44, "Cl111": -0.81}, "homo_lumo_gap_eV": {"r²SCAN+rVV10": 6.51, "HSE06-D3(BJ)": 7.14}}, "the bound molecule": {"bonded_neighbours_Å": {"O106": "H107 0.97, Si71 1.69, Al110 1.89", "H107": "O106 0.97", "Al110": "O106 1.89, Cl112 2.10, Cl111 2.11, Cl113 2.12", "Cl111": "Al110 2.11"}, "bader_charges_e": {"O106": -1.51, "H107": 0.65, "Al110": 2.5, "Cl111": -0.83, "sum over the atoms from the gas": 0.01}, "gap_eV": {"r²SCAN+rVV10": 5.71, "HSE06-D3(BJ)": 6.56}, "dipole_e_Å": -0.64}}, "vibrations": {"method": "r²SCAN+rVV10, harmonic, with imaginary wavenumbers written as negative", "moving_atoms": "HAlCl3O", "zero_point_energy_less_the_reactants_eV": 0.05, "wavenumbers_per_cm": [3679, 1117, 708, 575, 558, 457, 402, 381, 258, 234, 151, 147, 100, 73, 67, 46, 43, 17]}, "positions_Å": "Si71 10.20 0.73 14.44; O106 10.97 1.00 15.92; H107 10.45 1.60 16.49; Al110 12.55 0.67 16.91; Cl111 14.09 1.41 15.69; Cl112 12.51 -1.40 17.25; Cl113 12.00 1.90 18.55"}, "reactions": [{"sort": "exchange of its Cl with the face's O–H", "equation": "O–H* + AlCl₃ → O–AlCl₂* + HCl", "reacting_bonds": {"where_the_path's_search_began": "at an OH bonded to one Si, with that group's own hydrogen", "bonds_to_form": ["H107–Cl113", "Al110–O106"], "bonds_to_break": ["O106–H107"], "bonds_free_to_break_or_stay": ["Al110–Cl113"]}, "outcome": "One saddle was found on the path.", "doubts": ["Some of these results are doubtful; see the notes after them."], "clusters": "A value “on a cluster” is the slab's in ωB97M-V, plus the named method's less ωB97M-V's on H4AlCl3OSi, which is cut from each structure around the reacting atoms, with H on its 3 cut bonds. A gas is its own cluster. Those runs are the DFT code's, all-electron and scalar-relativistic, with the functionals in x2c-TZVPPall with added diffuse functions, and with no counterpoise correction. CCSD(T) is on restricted Hartree–Fock orbitals, with a frozen core and frozen natural orbitals, in x2c-TZVPPall, and MP2 adds the step to x2c-QZVPPall with diffuse functions, without extrapolating. Whatever the cluster leaves out, such as most of a molecule's binding by dispersion, stays the hybrid's. As a test of the cut, the change from r²SCAN+rVV10 to ωB97M-V in the barrier differs by 0.01 eV between cluster and slab, or 1% of that value.", "values": [{"quantity": "barrier, from the bound molecule to the highest saddle", "eV": {"r²SCAN+rVV10": 0.79, "HSE06-D3(BJ)": 0.81, "optB88-vdW": 0.69, "rev-vdW-DF2": 0.67, "ωB97M-V": 0.88}, "agreement": "The slab's 5 methods with dispersion span 0.21 eV, or 27% of r²SCAN+rVV10's value."}, {"quantity": "energy of the highest saddle, from the reactants apart", "eV": {"r²SCAN+rVV10": -0.66, "CCSD(T) on a cluster": -0.59, "HSE06-D3(BJ)": -0.71, "optB88-vdW": -0.73, "rev-vdW-DF2": -0.57, "ωB97M-V": -0.58}, "agreement": "The slab's 5 methods with dispersion agree on the sign, and span 0.16 eV, or 24% of r²SCAN+rVV10's value."}, {"quantity": "reaction energy with all the products on the surface, from the reactants apart", "eV": {"r²SCAN+rVV10": -0.8, "CCSD(T) on a cluster": -0.77, "HSE06-D3(BJ)": -0.86, "optB88-vdW": -0.85, "rev-vdW-DF2": -0.68, "ωB97M-V": -0.76}, "agreement": "The slab's 5 methods with dispersion agree on the sign, and span 0.18 eV, or 22% of r²SCAN+rVV10's value."}, {"quantity": "reaction energy with the by-product in the gas, from the reactants apart", "eV": {"r²SCAN+rVV10": -0.26, "CCSD(T) on a cluster": -0.35, "HSE06-D3(BJ)": -0.33, "optB88-vdW": -0.36, "rev-vdW-DF2": -0.23, "ωB97M-V": -0.31}, "agreement": "The slab's 5 methods with dispersion agree on the sign, and span 0.13 eV, or 50% of r²SCAN+rVV10's value."}, {"quantity": "desorption energy of the by-product, which includes the surface's relaxation afterwards, with no barrier searched for", "eV": {"r²SCAN+rVV10": 0.54, "CCSD(T) on a cluster": 0.42, "HSE06-D3(BJ)": 0.53, "optB88-vdW": 0.49, "rev-vdW-DF2": 0.45, "ωB97M-V": 0.45}, "agreement": "The slab's 5 methods with dispersion agree on the sign, and span 0.09 eV, or 17% of r²SCAN+rVV10's value."}], "states": [{"state": "the path's start", "is": "a minimum", "energy_eV": -1.45, "lengths_Å": {"H107–Cl113": 2.62, "Al110–O106": 1.89, "O106–H107": 0.97, "Al110–Cl113": 2.12}, "bonded_neighbours_Å": {"O106": "H107 0.97, Si71 1.69, Al110 1.89", "H107": "O106 0.97", "Al110": "O106 1.89, Cl112 2.10, Cl111 2.11, Cl113 2.12", "Cl113": "Al110 2.12"}, "bader_charges_e": {"O106": -1.51, "H107": 0.65, "Al110": 2.5, "Cl113": -0.83, "sum over the atoms from the gas": 0.01}, "gap_eV": {"r²SCAN+rVV10": 5.71, "HSE06-D3(BJ)": 6.56}, "dipole_e_Å": -0.63}, {"state": "the saddle", "is": "a saddle", "energy_eV": -0.66, "lengths_Å": {"H107–Cl113": 1.36, "Al110–O106": 1.73, "O106–H107": 1.62, "Al110–Cl113": 2.43}, "angles_deg": {"O106–H107–Cl113": 134, "Al110–Cl113–H107": 64, "H107–O106–Al110": 82, "Cl113–Al110–O106": 81}, "imaginary_wavenumber_per_cm": 209, "bonded_neighbours_Å": {"O106": "Si71 1.62, Al110 1.73", "H107": "Cl113 1.36", "Al110": "O106 1.73, Cl112 2.08, Cl111 2.08, Cl113 2.43", "Cl113": "H107 1.36, Al110 2.43"}, "bader_charges_e": {"O106": -1.64, "H107": 0.45, "Al110": 2.5, "Cl113": -0.49}, "gap_eV": {"r²SCAN+rVV10": 6.29, "HSE06-D3(BJ)": 7.2}, "dipole_e_Å": -0.12}, {"state": "the path's end", "is": "a minimum", "energy_eV": -0.8, "lengths_Å": {"H107–Cl113": 1.31, "Al110–O106": 1.69, "O106–H107": 3.29, "Al110–Cl113": 2.44}, "bonded_neighbours_Å": {"O106": "Si71 1.59, Al110 1.69", "H107": "Cl113 1.31", "Al110": "O106 1.69, Cl112 2.09, Cl111 2.10, Cl113 2.44", "Cl113": "H107 1.31, Al110 2.44"}, "bader_charges_e": {"O106": -1.69, "H107": 0.37, "Al110": 2.51, "Cl113": -0.4}, "gap_eV": {"r²SCAN+rVV10": 6.28, "HSE06-D3(BJ)": 7.12}, "dipole_e_Å": -0.02}, {"state": "the surface after the step", "is": "a minimum", "lengths_Å": {"Al110–O106": 1.67}, "bonded_neighbours_Å": {"O106": "Si71 1.60, Al110 1.67", "Al110": "O106 1.67, Cl112 2.07, Cl111 2.07"}, "bader_charges_e": {"O106": -1.69, "Al110": 2.49}, "gap_eV": {"r²SCAN+rVV10": 6.14, "HSE06-D3(BJ)": 7.11}, "band_edges_from_the_vacuum_eV": {"r²SCAN+rVV10": {"highest_filled": -7.91, "lowest_empty": -1.77}, "HSE06-D3(BJ)": {"highest_filled": -8.73, "lowest_empty": -1.63}}, "dipole_e_Å": -0.25}, {"state": "the leaving gas", "is": "a molecule of HCl", "lengths_Å": {"H107–Cl113": 1.28}, "bonded_neighbours_Å": {"H107": "Cl113 1.28", "Cl113": "H107 1.28"}, "bader_charges_e": {"H107": 0.29, "Cl113": -0.29}, "homo_lumo_gap_eV": {"r²SCAN+rVV10": 7.77, "HSE06-D3(BJ)": 8.29}}], "vibrations_at_its_top": {"method": "r²SCAN+rVV10, harmonic, with imaginary wavenumbers written as negative", "moving_atoms": "HAlCl3O", "zero_point_energy_less_the_reactants_eV": -0.08, "wavenumbers_per_cm": [2049, 991, 701, 621, 570, 456, 358, 273, 262, 181, 129, 118, 87, 71, 36, 33, 10, -188]}, "positions_Å": {"the saddle": "Si71 10.29 0.70 14.48; O106 11.16 0.88 15.83; H107 10.87 1.81 17.13; Al110 12.58 0.49 16.76; Cl111 14.35 1.37 16.12; Cl112 12.60 -1.39 17.65; Cl113 11.51 2.02 18.31", "the surface after the step": "Si71 10.32 0.73 14.50; O106 11.22 0.95 15.81; Al110 12.45 1.76 16.61; Cl111 14.28 2.03 15.68; Cl112 12.19 2.28 18.60"}, "notes_on_the_results": {"doubts": ["Another proposed path, which might be lower, came to nothing in DFT. It reacted in another way first."]}}], "rates": {"about": "Rates are by transition-state theory, from each named method's energies on r²SCAN+rVV10's structures, with a value for each temperature. The spread is the range of the methods' logarithms. rev-vdW-DF2 and optB88-vdW are close kin, so their agreement shows little. Gases are ideal, with their translation, rigid rotation, symmetry number and spin. Calculated vibrations are r²SCAN+rVV10's harmonic ones, of the whole molecule and of the surface's light atoms that it engages. A small imaginary one counts as real, and any under 50 cm⁻¹ is raised to that. Every site is taken to cover 0.2 nm², to match the calculated one, to ignore its neighbours and to trap each molecule that strikes it while it's empty. Desorption follows from that by detailed balance. “At once” marks a constant over kT/h, about 10¹³ s⁻¹, where this theory fails and no spread is given. A reaction's rate is how fast an unreacted site is converted for good, if that were its only reaction. A product can fall back until its by-product leaves, or until a further step uses it up, which is assumed to take a second. Only the time that a site spends unreacted is counted, so a rate can exceed that step's. The rate includes the wait for a molecule, so it can't exceed the collisions, and methods that all reach that limit may still differ on the barrier. Tunnelling, other conformers and a weakly bound molecule's free gliding are left out, so the spread isn't the whole error. These are single steps on an ideal face, and not rates of growth.", "celsius": [150, 250, 350, 450], "gas_pressure_Pa": 10, "log10_collisions_with_a_site_per_second": [4.3, 4.3, 4.3, 4.2], "the_whole_molecule": {"vibrations": "calculated", "entropy_of_adsorption_J_per_mol_K_at_250_C_and_1_bar": -170, "desorption": {"log10_prefactor_per_second_at_250_C": 17.0, "arrhenius_activation_energy_eV_at_250_C": {"r²SCAN+rVV10": 1.33, "rev-vdW-DF2": 1.12, "optB88-vdW": 1.3, "HSE06-D3(BJ)": 1.4, "ωB97M-V": 1.34}, "log10_rate_constant_per_second": {"r²SCAN+rVV10": [1.1, 4.2, 6.2, 7.7], "rev-vdW-DF2": [3.6, 6.2, 7.9, 9.1], "optB88-vdW": [1.4, 4.4, 6.4, 7.8], "HSE06-D3(BJ)": [0.2, 3.4, 5.6, 7.1], "ωB97M-V": [1.0, 4.1, 6.1, 7.6], "spread": [3.4, 2.8, 2.3, 2.0]}}, "log10_share_of_sites_taken_if_it_did_not_react": {"r²SCAN+rVV10": [0.0, -0.2, -1.9, -3.4], "rev-vdW-DF2": [-0.1, -1.9, -3.6, -4.9], "optB88-vdW": [0.0, -0.4, -2.2, -3.6], "HSE06-D3(BJ)": [0.0, -0.1, -1.4, -2.9], "ωB97M-V": [0.0, -0.2, -1.9, -3.4], "spread": [0.1, 1.8, 2.2, 2.0]}}, "reactions": [{"equation": "O–H* + AlCl₃ → O–AlCl₂* + HCl", "vibrations": "calculated", "over_its_transition_state_from_the_bound_molecule": {"log10_prefactor_per_second_at_250_C": 12.8, "arrhenius_activation_energy_eV_at_250_C": {"r²SCAN+rVV10": 0.68, "rev-vdW-DF2": 0.56, "optB88-vdW": 0.58, "HSE06-D3(BJ)": 0.7, "ωB97M-V": 0.77}, "log10_rate_constant_per_second": {"r²SCAN+rVV10": [4.7, 6.2, 7.3, 8.1], "rev-vdW-DF2": [6.1, 7.4, 8.3, 8.9], "optB88-vdW": [5.9, 7.2, 8.1, 8.8], "HSE06-D3(BJ)": [4.5, 6.1, 7.1, 7.9], "ωB97M-V": [3.6, 5.4, 6.6, 7.5], "spread": [2.5, 2.0, 1.7, 1.4]}}, "log10_reverse_rate_constant_per_second": {"r²SCAN+rVV10": [11.3, 11.6, 11.8, 11.9], "rev-vdW-DF2": [11.7, 11.9, 12.0, 12.1], "optB88-vdW": [11.6, 11.8, 11.9, 12.0], "HSE06-D3(BJ)": [11.3, 11.5, 11.7, 11.8], "ωB97M-V": [10.8, 11.2, 11.4, 11.6], "spread": [0.9, 0.7, 0.6, 0.5]}, "desorption_of_its_by_product": {"log10_prefactor_per_second_at_250_C": 15.6, "arrhenius_activation_energy_eV_at_250_C": {"r²SCAN+rVV10": 0.46, "rev-vdW-DF2": 0.37, "optB88-vdW": 0.41, "HSE06-D3(BJ)": 0.45, "ωB97M-V": 0.37}, "log10_rate_constant_per_second": {"r²SCAN+rVV10": [10.1, 11.2, 11.9, 12.4], "rev-vdW-DF2": [11.2, 12.0, 12.6, 13.0], "optB88-vdW": [10.7, 11.7, 12.3, 12.7], "HSE06-D3(BJ)": [10.2, 11.3, 12.0, 12.4], "ωB97M-V": [11.1, 12.0, 12.6, 12.9], "spread": [1.1, 0.8, 0.7, 0.6]}}, "log10_chance_that_a_colliding_molecule_reacts_before_it_leaves": {"r²SCAN+rVV10": [0.0, 0.0, -0.1, -0.2], "rev-vdW-DF2": [0.0, 0.0, -0.2, -0.5], "optB88-vdW": [0.0, 0.0, 0.0, -0.1], "HSE06-D3(BJ)": [0.0, 0.0, 0.0, -0.1], "ωB97M-V": [0.0, 0.0, -0.1, -0.4], "spread": [0.0, 0.0, 0.2, 0.4]}, "log10_rate_per_site_per_second": {"r²SCAN+rVV10": [3.4, 4.3, 4.2, 4.0], "rev-vdW-DF2": [4.3, 4.3, 4.1, 3.8], "optB88-vdW": [4.2, 4.3, 4.2, 4.2], "HSE06-D3(BJ)": [3.4, 4.3, 4.2, 4.1], "ωB97M-V": [3.4, 4.2, 4.1, 3.8], "spread": [0.9, 0.1, 0.1, 0.4]}}]}, "run_times": ["placing of the adsorbate's starts, by geometry alone: 3 s on 4 vCPUs (AMD EPYC).", "relaxations with a learned potential, and not DFT, 2 runs (113 atoms): 2 to 24 s each on one shared H100.", "anneals by molecular dynamics, and relaxations with a learned potential, and not DFT, 2 runs (111 to 113 atoms): 36 to 49 s each on one shared H100.", "search for poses with the learned potential PET-MAD-S 1.6.0 and D3 (113 atoms): 1,011 s on 16 vCPUs (Intel Xeon).", "r²SCAN+rVV10 relaxation, with the learned potential PET-MAD choosing the steps, 10 runs (109 to 113 atoms): 37 to 219 s each on 16 vCPUs (AMD EPYC).", "r²SCAN+rVV10 single point, with a search for lower electronic states, 8 runs (109 to 113 atoms): 43 to 245 s each on 16 vCPUs (AMD EPYC, Intel Xeon).", "r²SCAN+rVV10 relaxation of a molecule in the DFT code, with the learned potential PET-MAD choosing the steps, 2 runs (2 to 4 atoms): 11 to 20 s each on 8 vCPUs (AMD EPYC, Intel Xeon).", "r²SCAN+rVV10 single point of a molecule in the DFT code, with a search for lower electronic states, 2 runs (2 to 4 atoms): 22 to 34 s each on 8 vCPUs (Intel Xeon).", "search for the step's paths with the learned potential PET-MAD and D3(BJ) (113 atoms): 2,212 s on 16 vCPUs (Intel Xeon).", "first guesses at the step's saddles with the learned potential PET-MAD and D3(BJ) (113 atoms): 228 s on 16 vCPUs (Intel Xeon).", "searches for saddles and their ends with a learned potential, and not DFT, 3 runs (113 atoms): 14 to 59 s each on one shared H100.", "turning groups about their bonds, with no energies: 3 s on 4 vCPUs (AMD EPYC).", "checks of the proposed structures with the learned potential PET-MAD and D3(BJ) (113 atoms): 353 s on 8 vCPUs (AMD EPYC).", "r²SCAN+rVV10 search for saddles and their ends in the DFT code, with the learned potential PET-MAD choosing the steps (113 atoms): 794 s on 32 vCPUs (AMD EPYC).", "rev-vdW-DF2 single point of a molecule in the DFT code, with a search for lower electronic states, 2 runs (2 to 4 atoms): 16 to 21 s each on 8 vCPUs (AMD EPYC, Intel Xeon).", "optB88-vdW single point of a molecule in the DFT code, with a search for lower electronic states, 2 runs (2 to 4 atoms): 14 to 21 s each on 8 vCPUs (AMD EPYC, Intel Xeon).", "HSE06-D3(BJ) single point of a molecule in the DFT code, with a search for lower electronic states, 2 runs (2 to 4 atoms): 11 to 28 s each on 8 vCPUs (AMD EPYC, Intel Xeon).", "ωB97M-V single point of a molecule in the DFT code, with a search for lower electronic states, 2 runs (2 to 4 atoms): 28 to 55 s each on 8 vCPUs (AMD EPYC, Intel Xeon).", "rev-vdW-DF2 single point, with a search for lower electronic states, 2 runs (109 to 113 atoms): 36 to 94 s each on 16 vCPUs (AMD EPYC, Intel Xeon).", "optB88-vdW single point, with a search for lower electronic states, 2 runs (109 to 113 atoms): 33 to 45 s each on 16 vCPUs (AMD EPYC).", "HSE06-D3(BJ) single point, with a search for lower electronic states (109 atoms): 15 s on one H200.", "ωB97M-V single point, with a search for lower electronic states (109 atoms): 31 s on one H200.", "rev-vdW-DF2 single points on 4 structures in the DFT code, with a search for lower electronic states (113 atoms): 536 s on 16 vCPUs (Intel Xeon).", "optB88-vdW single points on 4 structures in the DFT code, with a search for lower electronic states (113 atoms): 178 s on 16 vCPUs (AMD EPYC).", "HSE06-D3(BJ) single points on 4 structures in the DFT code, with a search for lower electronic states (113 atoms): 977 s on 16 vCPUs (AMD EPYC).", "ωB97M-V single points on 4 structures in the DFT code, with a search for lower electronic states (113 atoms): 2,008 s on 16 vCPUs (AMD EPYC).", "r²SCAN+rVV10 force constants by finite differences in the DFT code, 5 runs (109 to 113 atoms): 136 to 396 s each on 16 vCPUs (AMD EPYC).", "r²SCAN+rVV10 force constants by finite differences in the DFT code, 2 runs (2 to 4 atoms): 80 to 105 s each on 8 vCPUs (AMD EPYC, Intel Xeon).", "HSE06-D3(BJ) single point, with a search for lower electronic states (113 atoms): 284 s on 16 vCPUs (AMD EPYC).", "ωB97M-V single point, with a search for lower electronic states (113 atoms): 1,148 s on 16 vCPUs (Intel Xeon).", "single points of a molecule or a capped cluster in HSE06-D3(BJ), ωB97M-V, r²SCAN+rVV10, in a triple-zeta basis, in the DFT code, 7 runs (2 to 10 atoms): 4 to 24 s each on 8 vCPUs (AMD EPYC, Intel Xeon).", "CCSD(T) of a molecule or a capped cluster in a triple-zeta basis, with MP2 in a quadruple-zeta one, in the DFT code, 4 runs (2 to 8 atoms): 6 to 78 s each on 8 vCPUs (AMD EPYC, Intel Xeon).", "CCSD(T) of a molecule or a capped cluster in a triple-zeta basis, with MP2 in a quadruple-zeta one, in the DFT code, 3 runs (10 atoms): 21 to 71 s each on 16 vCPUs (AMD EPYC, Intel Xeon)."]}